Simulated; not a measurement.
{"formula": "NaBa4Sb3O12", "space_group": "Im-3m", "property": "point defect", "of": {"defect": "O vacancy", "site": ["O", "12d", 0.25, 0, 0.5]}, "method": {"name": "DD-RSH-CAM supercell at one k-point, with the atoms held where r²SCAN left them after a search in PBEsol, and corrected for its size", "program": "VASP 6.6.1, with our DFT code for the band gap and the permittivities, and pydefect 0.10.1 for the correction", "known_error": "Seven anion vacancies' levels were 0.2 eV from measured ones on average."}, "notes": ["VASP then ran DD-RSH-CAM on four of the defect's structures and on the perfect cell, with the atoms held. Those are the states that were stable in r²SCAN or might become so, and the hybrid hasn't tested any other charge. The valence-band top is the perfect cell's highest level, moved by r²SCAN's step from its k-point to the true top, and the gap of 5.1 eV is DD-RSH-CAM's by our DFT code. These values leave out spin–orbit coupling, which hardly changes the ground state's gap. DD-RSH-CAM's share of exact exchange falls from 100% at short range to 25% at long range, which is the inverse of the crystal's electronic permittivity, and is half way between at 0.3 Å.", "In our tests on nine oxides of Zn, Cd or main-group metals, DD-RSH-CAM's gap was always wider than the measured one, by 0.7 eV on average. So this gap may be too wide, and levels may lie nearer one edge or both than is given.", "The remaining notes are on the crystal's structure and ground state.", "The gap in r²SCAN is typically 20 to 30% too narrow, by our tests."], "caution": "Some of these results are doubtful; see the notes after them.", "structure": {"cell": {"a": 8.3}, "sites": [["Na", "2a", 0, 0, 0], ["Ba", "8c", 0.25, 0.25, 0.25], ["Sb", "6b", 0, 0.5, 0.5], ["O", "12d", 0.25, 0, 0.5], ["O", "12e", 0.2724, 0, 0]], "relaxed_in": "r²SCAN", "starting_structure": "a measured one from the Crystallography Open Database"}, "values": {"host_band_gap_eV": 5.06, "stable_charges": null, "transition_levels": [{"charges": "+2/0", "above_valence_band_eV": null, "below_conduction_band_eV": null}, {"charges": "0/-1", "above_valence_band_eV": null, "below_conduction_band_eV": null}, {"charges": "-1/-2", "above_valence_band_eV": null, "below_conduction_band_eV": null}]}, "ground_state": {"method": "r²SCAN", "program": "our DFT code", "energy_above_hull_meV_per_atom": 0, "magnetic_order": "none"}, "notes_on_the_results": {"notes": ["Charges from +2 to −2 were calculated, in a supercell of 80 atoms whose images lie 11.7 Å apart. There, at one mean-value k-point, away from Γ, VASP relaxed 13 defect structures with PBEsol, and then, with r²SCAN, the best at each charge that the defect held. A relaxation stops, often at its first step in the second functional, once it is predicted to gain under 4 meV more in the first or 8 meV in the second, and that gain is counted. One that runs out of steps may have up to 50 meV left. The size correction (after Kumagai and Oba) uses a static permittivity of 23. Of two sites it is on the one that is lowest at a charge of +2, by 0.01 eV in PBEsol. Its other charges were started only there, and on another site its levels may differ.", "As the Fermi level rises through the gap, the defect's charge seems to go from +2 to 0, then −1, then −2. (+2/0) isn't settled: at a charge of +1, the search for a trapped electron found only one that has at most a quarter of its orbital on any one atom, and whose depth this method can't give. Such a carrier can still be a small polaron that one atom shares with its neighbours. By r²SCAN or r²SCAN+rVV10, with the self-interaction taken out, most that we examined had over two thirds of their orbital on seven atoms. Whatever that state's energy, the charges +2 and 0 cross 4.25 eV above the valence-band top and 0.81 eV below the conduction-band bottom. The charge of 0 may not be stable at all, since the state at a charge of +1 may lie lower. (0/−1) isn't settled, and came out 4.42 eV above the valence-band top and 0.65 eV below the conduction-band bottom. (−1/−2) isn't settled, and came out 4.72 eV above the valence-band top and 0.34 eV below the conduction-band bottom.", "Counting from the valence-band top, the study from r²SCAN's energies, in HSE06's gap of 3.6 eV, has (+2/0) unsettled at 2.78 eV; (0/−1) at 3.44 eV. That puts (0/−1) 0.14 eV below HSE06's conduction-band bottom. Not all of that study's levels are settled.", "At a charge of +2, its 2 nearest Sb (at first 2.08 Å away) move about 0.15 Å outwards. At a charge of 0, its 2 nearest Sb (at first 2.08 Å away) move about 0.05 Å inwards. At a charge of −1, with one unpaired electron and 80% of the atoms' spin on four O and two Sb, its 2 nearest Sb (at first 2.08 Å away) move about 0.1 Å inwards. At a charge of −2, its 2 nearest Sb (at first 2.08 Å away) move about 0.15 Å inwards.", "At a charge of 0, DD-RSH-CAM leaves a force of 0.9 eV/Å, net of any in the perfect cell, on an atom, so that state might gain up to some tenths of an eV by relaxing."]}, "run_times": {"this_property": ["Our DFT code, r²SCAN DFPT permittivity and Born charges with their ground state (20 atoms, 4×4×4 k-mesh, further k-points of its own for the field's response): 15 s on 16 vCPUs (AMD EPYC).", "Our DFT code, RPA@r²SCAN dielectric matrix at one q-point with its ground state (20 atoms, 2 k-points, 1,193 empty bands, 150 eV screening cutoff): 39 s on 16 vCPUs (Intel Xeon).", "Our DFT code, DD-RSH-CAM single point (20 atoms, 32 k-points): 66 s on 16 vCPUs (Intel Xeon).", "Our DFT code, r²SCAN single point (20 atoms, 32 k-points): 13 s on 4 vCPUs (Intel Xeon).", "Our DFT code, HSE06 single point (20 atoms, 32 k-points): 36 s on 16 vCPUs (Intel Xeon).", "Our DFT code, r²SCAN single point with band energies (20 atoms, 4×4×4 k-mesh, bands at 4 k-points): 13 s on 4 vCPUs (Intel Xeon).", "Our DFT code, r²SCAN DFPT Γ-point phonons, permittivity and Born charges with their ground state (20 atoms, 4×4×4 k-mesh, further k-points of its own for the field's response): 60 s on 16 vCPUs (Intel Xeon).", "pydefect, finite-size charge corrections, 20 runs: 1 to 3 s each on 4 vCPUs, summing to 46 s.", "Its runs, timed or not, include those on the perfect crystal, and the semilocal search for the defect's structures."]}}